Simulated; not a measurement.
{"formula": "LaIrAl", "space_group": "Pnma", "property": "electric field gradients and quadrupole couplings", "method": {"name": "r²SCAN", "program": "dft", "known_error": "These runs use's own PAW data, which differ from the ground state's."}, "notes": ["The gradients are for atoms at rest. Vzz is the tensor's principal value of largest size. A coupling is the size of eQVzz/h, for the isotope's tabulated quadrupole moment Q (Stone, IAEA, INDC(NDS)-0833, 2021).", "Spin–orbit coupling is left out, which can move the gradients at and beside Ir. In our tests it moved some heavy elements' by next to nothing, and Bi's in Bi₂Se₃ by over half."], "caution": "Some of these results are doubtful; see the notes after them.", "structure": {"cell": {"a": 7.178, "b": 4.281, "c": 8.208}, "sites": [["La", "4c", 0.0368, 0.25, 0.1811], ["Ir", "4c", 0.2762, 0.25, 0.8847], ["Al", "4c", 0.131, 0.25, 0.5585]], "relaxed_in": "r²SCAN", "starting_structure": "a calculated one from the Alexandria database"}, "values": {"sites": {"La": {"Vzz_1e21_V_per_m2": 5.94, "asymmetry": 0.38, "isotope": "139La", "quadrupole_coupling_size_MHz": 29.6, "highest_NQR_line_MHz": 6.25}, "Ir": {"Vzz_1e21_V_per_m2": 29.7, "asymmetry": 0.51, "Vzz_axis": "at 44° to its shortest bond (to Al)", "isotope": "191Ir", "quadrupole_coupling_size_MHz": 587, "highest_NQR_line_MHz": 306}, "Al": {"Vzz_1e21_V_per_m2": -0.87, "asymmetry": 0.36, "isotope": "27Al", "quadrupole_coupling_size_MHz": 3.08, "highest_NQR_line_MHz": 0.903}}}, "ground_state": {"method": "r²SCAN", "program": "dft", "energy_above_hull_meV_per_atom": 0, "magnetic_order": "none"}, "notes_on_the_results": {"notes": ["By Löwdin's projections in the DFT code, Ir's d orbitals hold 8.16 electrons, and dxy + dx²−y² − (dxz + dyz)/2 − dz² is −0.04, with z along the axis of Vzz. These counts move charge from anions to cations, so they compare only between sites with like neighbours, and to about 0.03 electron. A positive imbalance makes Vzz more positive, but uneven p orbitals, which aren't counted, often outweigh it.", "The gradient at Ir is less sure than the known error says.", "At La and Al, a coarser mesh of k-points may change the gradient by up to a quarter, or by 0.04 × 10²¹ V/m² where it is small."]}, "run_times": {"this_property": ["r²SCAN single point with electric field gradients (12 atoms, 756 k-points): 96 s on 4 vCPUs (Intel Xeon).", "r²SCAN single point with electric field gradients on a coarser k-mesh as a check (12 atoms, 360 k-points): 35 s on 4 vCPUs (Intel Xeon).", "r²SCAN single point (12 atoms, 360 k-points): 13 s on 16 vCPUs (AMD EPYC).", "Together these used 12 vCPU-minutes."]}}